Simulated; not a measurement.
{"formula": "Tl3NpSb3Se8", "space_group": "R-3m", "property": "band gap", "method": {"name": "HSE06, without phonons or spin–orbit coupling", "program": "dft", "known_error": "We have no test on such magnets, and in our tests on four magnetic dioxides of actinides HSE06 missed the measured gap by 0.3 eV on average."}, "notes": ["Whether the gap is direct is judged in the zone of the magnetic cell, which is twice as large as the crystal's primitive cell and folds its bands.", "Spin–orbit coupling, which is left out, may narrow or close this gap.", "In our tests on 202 insulators with thallium, it took 0.15 eV off the gap in the median, and up to 1.0.", "HSE06 with spin–orbit coupling isn't set up here for magnets.", "The remaining notes are on the crystal's structure and ground state.", "A partly filled 5f shell has several states in r²SCAN, and a calculation can end in one that is up to 0.1 eV per atom above the lowest, with another gap and another ranking of the magnetic orders.", "The ground state's moments on neptunium are the spins alone, without the orbital moments that spin–orbit coupling brings. The real moments on neptunium, and their order, may be quite different, or they may vanish.", "r²SCAN puts the filled 5f levels of neptunium too high and the empty ones too low, so the real gap may be much wider than r²SCAN's.", "The ground state's band edges weren't searched for again with spin–orbit coupling, so its gap with that may be too wide. The ground state's two gaps alone don't show whether spin–orbit coupling has inverted the bands.", "r²SCAN+rVV10 can choose the wrong magnetic order, or give one to a crystal that really has none."], "values": {"band_gap_eV": 0.52, "gap_type": "direct", "least_direct_gap_eV": 0.52, "band_gap_with_spin_orbit_eV": null}, "structure": {"cell": {"a": 8.263, "c": 22.747}, "sites": [["Tl", "9d", 0.5, 0, 0.5], ["Np", "3a", 0, 0, 0], ["Sb", "9e", 0.5, 0, 0], ["Se", "6c", 0, 0, 0.2623], ["Se", "18h", 0.1648, 0.8352, 0.0699]], "relaxed_in": "r²SCAN+rVV10", "starting_structure": "a calculated one from the Alexandria database"}, "ground_state": {"method": "r²SCAN+rVV10", "program": "dft", "energy_above_hull_meV_per_atom": 32, "band_gap_eV": 0.3, "band_gap_with_spin_orbit_eV": 0.15, "magnetic_order": "antiferromagnetic"}, "run_times": {"this_property": ["HSE06 single point with band energies, 3 runs (30 atoms, 9 k-points, spin-polarised): from 15 min to 32 min (both of those: bands at 7 k-points) on 32 vCPUs (Intel Xeon), summing to 70 min.", "PBEsol+U single point, 2 runs (30 atoms, 3 k-points, spin-polarised): 51 to 97 s each on 4 vCPUs (Intel Xeon).", "PBEsol+U search for the lowest filling of the orbitals (30 atoms, 3 k-points, spin-polarised, light settings): 17 min on 4 vCPUs (Intel Xeon).", "Together these used 39 vCPU-hours."]}}